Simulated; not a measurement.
{"property": "how strain changes a hop's barrier", "host": "orthorhombic Si2N2O", "formula": "Si2N2O", "defect": "an interstitial Ta", "symbol": "Ta_i", "method": "Plane-wave PAW DFT, in a supercell of 160 sites with one k-point away from Γ, Gaussian smearing of 0.01 eV and no symmetry, at 0 K and without vibrations, dispersion or spin–orbit coupling. The starts are the lowest form and the highest saddle of the lowest path for long-range travel that a search with elastic bands had found in r²SCAN, without strain and with an older build. r²SCAN relaxed the atoms to 0.005 eV/Å without strain, and to 0.01 at each strain of the series. The saddle, to twice those forces, came from a minimum-mode search that tested its curvature and order once but not its ends, and was mostly followed by relaxations across that mode and our own Newton steps along it. HSE06 and PBEsol each moved the atoms again, without strain. Each method has its own lattice and elastic constants, and its cutoff's middle is 570 eV in r²SCAN, 510 eV in HSE06 and 510 eV in PBEsol. Each relaxed cell was searched for lower electronic states, with an open shell's net spin held. A strained one starts from the unstrained structure and magnetic order, so another form may come lower under strain. Dipoles come from the stress less the perfect supercell's, averaged over the defect's own symmetry. Charged formation energies have Kumagai and Oba's correction, with r²SCAN's static permittivity and its slope in the strain. Their dipoles take the band edge's own slope, in place of the program's estimated offset. A barrier is a plain difference of energies.", "known_error": "This kind missed its check against measurements. The main methods missed five measured migration volumes, all small, by 93% of their mean size on average. Only one was in a host with a gap, germanium, where r²SCAN has the right sign but over twice the size. No saddle's anisotropy was checked. A migration volume can depend on the supercell's size, mostly in oxides and Ge. In r²SCAN a larger supercell changed 13 of 77 migration volumes by over 10% and 0.5 Å³, with a median of 19% among those. Ten of them were among the 32 in oxides, and two among the five in Ge.", "definitions": "Strain and stress are positive in tension. The conventional cell's a lies along x and its b in the plane of x and y, and tensors are listed as xx, yy, zz, yz, xz and xy. The elastic dipole is minus the formation energy's slope in the strain, with the atoms' chemical potentials fixed. The relaxation volume is that energy's slope in the pressure, where 1 Å³ is 6.24 meV/GPa. It's the crystal's change of volume at a fixed number of sites. An atom's listed neighbours are only its nearest, and may leave out bonds that are over about a tenth longer. A charged defect's values depend on where its electrons go, and have the Fermi level tied to the valence band's top unless they name the conduction band. Where a strain splits either edge, dipoles and slopes take its mean. The barrier is the saddle's energy over the lowest form's, which needn't lie beside it, and leaves out the defect's formation. The migration dipole is the saddle's less the mean over the lowest form's orientations, and a positive migration volume means that pressure raises the barrier. Under biaxial strain the crystal is a film on the named plane with a free face, and under uniaxial stress a bar along the named direction with free sides, both by linear elasticity.", "notes": ["This charge needn't be the stable one at a given Fermi level.", "Without strain, one such path runs only along one line, or any equivalent one, and the search found none as low that spreads further.", "All the methods share a supercell and k-point that needn't have the host's symmetry. Where an unpaired electron has nearly equal orbitals to choose from, that can pick one or turn the dipole.", "At some strains the program doubted the state or energy of the saddle (barrier_unreliable, changed_orbitals).", "The series has no value for the saddle at a biaxial strain of -2%, since its run didn't finish."], "host_crystal": {"space_group": "Cmc2_1", "a_b_c_Å": {"r²SCAN": [8.885, 5.501, 4.856], "HSE06": [8.887, 5.506, 4.857], "PBEsol": [8.92, 5.517, 4.864]}, "volume_per_atom_Å3": {"r²SCAN": 11.87, "HSE06": 11.88, "PBEsol": 11.97}, "bulk_modulus_GPa": {"r²SCAN": 134, "HSE06": 143, "PBEsol": 123}, "elastic_constants_in_r²SCAN_GPa": {"C11": 322, "C12": 78, "C13": 51, "C22": 245, "C23": 31, "C33": 338, "C44": 144, "C55": 64, "C66": 79}, "band_gap_eV": {"r²SCAN": 5.63, "HSE06": 6.59, "PBEsol": 4.95}, "gap_under_pressure_meV_per_GPa": {"r²SCAN": 66.4, "HSE06": 57.8, "PBEsol": 64.8}}, "lowest_form": {"charge": 2, "net_spin_μB": 3, "structure_in_r²SCAN": {"point_group_within_0.04_Å": "m", "in_words": "One Ta lies between the sites, with 2 O at 2.18 to 2.23 Å, 4 N at 2.37 to 2.58 Å, 2 Si at 2.81 to 2.82 Å and 4 Si at 2.99 to 3.08 Å. The largest moments, in μB, are 2.22 on Ta.", "nearest_atoms_Å": ["Ta 0.00 0.00 0.00", "O -0.02 2.06 0.71", "O -0.01 -1.26 -1.84", "N 1.81 -1.54 0.03", "N -1.83 -1.53 0.04", "N 2.27 1.09 -0.01", "N -2.33 1.11 0.00", "Si 1.63 -1.51 -1.72", "Si -1.66 -1.51 -1.71", "Si 2.86 -0.35 0.81", "Si -2.89 -0.35 0.81", "Si 1.60 2.46 0.83", "Si -1.64 2.47 0.84"]}, "Bader_charges_and_volumes_in_r²SCAN": "Ta +1.47 e and 18.8 Å³; the perfect host's N -2.41 e and 17.5 Å³; the perfect host's O -1.70 e and 17.9 Å³; the perfect host's Si +3.26 e and 3.0 Å³", "elastic_dipole_eV": {"r²SCAN": [-7.0, 3.1, 4.9, 4.0, 0.0, 0.0], "HSE06": [-7.6, 3.3, 5.1, 4.0, 0.0, 0.0], "PBEsol": [-9.2, 0.8, 3.9, 3.5, 0.1, 0.0]}, "relaxation_volume_Å3": {"r²SCAN": 1.2, "HSE06": 1.3, "PBEsol": -1.1}, "relaxation_volume_with_the_Fermi_level_at_the_conduction_band_Å3": {"r²SCAN": 22.5, "HSE06": 19.8, "PBEsol": 19.7}}, "saddle": {"charge": 2, "net_spin_μB": 3, "structure_in_r²SCAN": {"point_group_within_0.04_Å": "1", "in_words": "One Ta lies between the sites, with 2 O at 2.08 to 2.18 Å, 2 N at 2.34 to 2.41 Å and 4 Si at 2.87 to 2.98 Å. The host's other largest moves are N by 0.31 Å. The largest moments, in μB, are 2.25 on Ta.", "nearest_atoms_Å": ["Ta 0.00 0.00 0.00", "O -0.06 1.53 1.40", "O -0.09 -1.88 -1.11", "N 2.19 0.39 0.72", "N -2.27 0.37 0.72", "Si 1.56 -2.23 -0.89", "Si 1.59 1.79 1.60", "Si -1.71 1.79 1.60", "Si -1.72 -2.25 -0.91"]}, "Bader_charges_and_volumes_in_r²SCAN": "Ta +1.46 e and 19.4 Å³", "elastic_dipole_eV": {"r²SCAN": [-4.2, 13.8, 5.2, 1.9, 0.6, 0.9], "HSE06": [-4.9, 13.6, 5.0, 1.9, 0.4, 0.7], "PBEsol": [-6.4, 10.3, 3.9, 1.7, 0.1, 0.8]}, "relaxation_volume_Å3": {"r²SCAN": 7.7, "HSE06": 6.7, "PBEsol": 5.0}, "relaxation_volume_with_the_Fermi_level_at_the_conduction_band_Å3": {"r²SCAN": 29.0, "HSE06": 25.2, "PBEsol": 25.7}}, "hop": {"largest_moves_between_its_ends": "Ta by (0.0, -1.4, 1.3) Å", "barrier_eV": {"r²SCAN": 1.03, "HSE06": 0.99, "PBEsol": 0.99}, "migration_dipole_eV": {"r²SCAN": [2.8, 10.7, 0.3, 1.9, 0.6, 0.9], "HSE06": [2.6, 10.2, -0.1, 1.9, 0.4, 0.7], "PBEsol": [2.7, 9.5, 0.0, 1.7, 0.1, 0.8]}, "migration_volume_Å3": {"r²SCAN": 6.4, "HSE06": 5.4, "PBEsol": 6.1}, "slopes_of_the_barrier": {"meV_per_%_of_biaxial_strain": {"(0 0 1)": {"r²SCAN": -134, "HSE06": -129, "PBEsol": -123}}, "meV_per_%_of_strain_under_uniaxial_stress": {"[1 0 0]": {"r²SCAN": 4, "HSE06": 7, "PBEsol": 1}}}, "classical_rates_with_an_assumed_prefactor_of_1e13_per_s": {"at_400_°C": {"log10_of_hops_per_s": {"r²SCAN": 5.3, "HSE06": 5.6, "PBEsol": 5.6}, "factor_at_1_GPa_of_pressure": {"r²SCAN": 0.5, "HSE06": 0.56, "PBEsol": 0.52}, "range_of_the_methods_in_decades": 0.3}}}, "agreement_of_the_methods": "Each of the defect's volumes and slopes has 3 methods. Of the 6 that aren't close to zero, they differ on the sign of 1 (the volume of the lowest form), and their range is a median 14% of the largest size.", "series_in_r²SCAN": {"hydrostatic_pressure": {"volume_change_%": [-1.5, 0.0, 1.5], "pressure_GPa": [1.95, 0.0, -2.08], "lowest_form": {"mean_distance_from_Ta_to_its_2_nearest_O_Å": [2.194, 2.206, 2.217]}, "saddle": {"mean_distance_from_Ta_to_its_2_nearest_O_Å": [2.118, 2.127, 2.137]}, "barrier_eV": [1.113, 1.032, 0.953]}, "biaxial_strain_on_(0 0 1)": {"strain_%": [-2.0, -1.0, 0.0, 1.0, 2.0], "stress_GPa": [-6.44, -3.37, 0.0, 3.68, 7.53], "volume_change_per_unit_strain": 1.76, "lowest_form": {"mean_distance_from_Ta_to_its_2_nearest_O_Å": [2.174, 2.191, 2.206, 2.219, 2.229]}, "saddle": {"mean_distance_from_Ta_to_its_2_nearest_O_Å": [null, 2.116, 2.127, 2.139, 2.152]}, "barrier_eV": [null, 1.169, 1.032, 0.902, 0.784]}, "uniaxial_stress_along_[1 0 0]": {"strain_%": [-1.0, 0.0, 1.0], "stress_GPa": [-2.91, 0.0, 2.94], "volume_change_per_unit_strain": 0.57, "lowest_form": {"mean_distance_from_Ta_to_its_2_nearest_O_Å": [2.205, 2.206, 2.205]}, "saddle": {"mean_distance_from_Ta_to_its_2_nearest_O_Å": [2.124, 2.127, 2.13]}, "barrier_eV": [1.029, 1.032, 1.038]}}, "run_times": ["r²SCAN relaxation and search for lower states of the perfect supercell, in the DFT code (160 atoms): 101 s on 8 vCPUs (AMD EPYC).", "r²SCAN relaxation and search for lower states, in the DFT code (161 atoms): 793 s on 8 vCPUs (Intel Xeon).", "r²SCAN relaxations and searches for lower states under strain of the perfect supercell, in the DFT code, 3 runs (160 atoms): 156 to 574 s each on 8 vCPUs (AMD EPYC).", "r²SCAN relaxations and searches for lower states under strain, in the DFT code (161 atoms): 1,697 s on 8 vCPUs (AMD EPYC 9755).", "r²SCAN saddle search and search for lower states, in the DFT code (161 atoms): 7,919 s on 8 vCPUs (AMD EPYC 9755).", "r²SCAN saddle searches and searches for lower states under strain, in the DFT code (161 atoms): 34,002 s on 8 vCPUs (Intel Xeon).", "HSE06 relaxation and search for lower states of the perfect supercell, in the DFT code (160 atoms): 24 s on one H200.", "HSE06 relaxation and search for lower states, in the DFT code (161 atoms): 26 s on one H100.", "HSE06 saddle search and search for lower states, in the DFT code (161 atoms): 419 s on one H100.", "PBEsol relaxation and search for lower states of the perfect supercell, in the DFT code (160 atoms): 53 s on 8 vCPUs (AMD EPYC).", "PBEsol relaxation and search for lower states, in the DFT code (161 atoms): 208 s on 8 vCPUs (AMD EPYC 9755).", "PBEsol saddle search and search for lower states, in the DFT code (161 atoms): 2,716 s on 8 vCPUs (AMD EPYC 9755)."]}